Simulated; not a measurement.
{"formula": "WOCl4", "space_group": "I4", "property": "the optical frequencies, with the atoms that move in each", "method": {"name": "lattice dynamics at Γ, starting from the crystal as relaxed in revTPSS", "program": "VASP 6.6.1", "run_in": "revTPSS", "as_run": ["VASP calculated the vibrations at Γ from displacements in revTPSS, for the relaxed crystal."], "in_general": "The harmonic frequencies at the zone centre of the primitive cell are calculated in the ground state's own method and magnetic order, for a metal or an insulator. They leave out the longitudinal shift, anharmonicity and the rest of the zone, so they can't show that a crystal is stable. Against 15 or more crystals' measurements, r²SCAN's and HSE06's highest frequency was typically 2 or 3% off, more if soft. Our DFT code gives the force constants, or VASP the forces on displaced atoms, from which our own scripts take them. The scripts impose the crystal's symmetry and the acoustic sum rule, and find the modes."}, "notes": ["VASP calculated the vibrations at Γ from displacements in revTPSS, for the relaxed crystal."], "caution": "Some of these results are doubtful; see the notes after them.", "structure": {"cell": {"a": 10.53, "c": 3.945}, "sites": [["W", "2a", 0, 0, 0], ["O", "2a", 0, 0, 0.4418], ["Cl", "8c", 0.034, 0.7865, 0.9243]], "relaxed_in": "revTPSS", "starting_structure": "a measured one from the Crystallography Open Database"}, "values": {"lowest_optical_vibration_at_Γ_in_cm⁻¹": 5, "highest_vibration_at_Γ_without_the_longitudinal_shift_in_cm⁻¹": 810}, "notes_on_the_results": {"notes": ["Optical vibrations at Γ in cm⁻¹, each with the element that has the largest share of its kinetic energy: 5 (100% Cl), 96 (100% Cl), 119 (×2, 95% Cl), 133 (×2, 85% Cl), 163 (60% Cl), 205 (100% Cl), 324 (100% Cl), 341 (×2, 89% O), 369 (×2, 78% Cl), 388 (99% Cl), 810 (94% O). In a polar crystal these are the transverse frequencies.", "The lowest frequency is too near zero to tell whether the crystal would distort, since for such a vibration a real one under 20 cm⁻¹ can't be told from an imaginary one.", "Each element's frequency in cm⁻¹, if one of its atoms moved in every primitive cell, all in step, with the other atoms held, as a root mean square over sites and directions: W 213, O 525 and Cl 222. That leaves out the forces between an atom and its own copies, the nearest 3.9 Å away, so an atom that moved alone could be far faster. The root mean square of all the frequencies at Γ, with the three acoustic ones as zero, is 294 cm⁻¹."], "on_the_method": {"caveats": ["The lowest frequency is too near zero to tell whether the crystal would distort, since for such a vibration a real one under 20 cm⁻¹ can't be told from an imaginary one.", "Its layers, chains or molecules are all but unbound in this functional, so its volume probably depends on where the relaxation stopped."]}}, "run_times": {"this_calculation": ["VASP, revTPSS forces in one displaced cell for Γ phonons, 14 runs (6 atoms, 81 k-points): 69 s to 2.0 min each on 16 vCPUs, summing to 23 min."]}}